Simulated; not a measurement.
{"formula": "Al2CTe", "space_group": "I-42d", "property": "vacancy", "of": {"defect": "Al vacancy", "charge": 0}, "method": {"name": "r²SCAN supercell, relaxed in a fixed cell", "program": "dft", "known_error": "In 25 pure metals the vacancy's energy was 0.3 eV from the measured one on average and up to 1.1 eV off, and five vacancies other than O's in compounds with a gap were 0.2 to 1.1 eV too low; no alloy or metallic compound was checked, and of magnetic compounds only two oxides, whose O vacancies were 0.3 and 0.9 eV too high."}, "notes": ["It is in a supercell of 64 atoms that repeats every 10.9 Å.", "In the compound the chemical potential of Al is at most its element's, and wherever it is lower, the vacancy costs less by as much.", "Only the neutral defect was calculated, though in a crystal with a gap a charged one may cost less.", "The values leave out spin–orbit coupling.", "The remaining notes are on the crystal's structure and ground state.", "With spin–orbit coupling a gap in r²SCAN is usually too narrow, so it needn't be nearer the real one than the gap without."], "caution": "The crystal's structure or ground state is in some doubt; see the notes after the results.", "values": {"formation_energy_with_its_atom_put_in_its_element_eV": 3.89, "the_same_with_no_atom_moved_eV": 5.28, "element_as": "fcc Al (space group Fm-3m)", "change_of_net_moment_muB": 1.0}, "structure": {"cell": {"a": 5.453, "c": 10.042}, "sites": [["Al", "8d", 0.1352, 0.25, 0.125], ["C", "4a", 0, 0, 0], ["Te", "4b", 0, 0, 0.5]], "relaxed_in": "r²SCAN", "starting_structure": "a calculated one from the Alexandria database"}, "ground_state": {"method": "r²SCAN", "program": "dft", "energy_above_hull_meV_per_atom": 103, "magnetic_order": "none"}, "notes_on_the_results": {"notes": ["Relaxing moves the nearest atoms: 2 C by 0.47 to 1.04 Å outwards. The distances that shorten by 0.4 Å or more, to under 3.6 Å, are 1 C–Te from 3.71 to 2.32 Å, 1 Al–Te from 3.93 to 3.39 Å, 1 Al–Te from 4.07 to 3.55 Å, 1 C–Te from 3.71 to 3.27 Å and 1 C–Te from 3.86 to 3.42 Å.", "The crystal's gap in r²SCAN is 1.08 eV, and the vacancy leaves no level deep in it, and no free electrons or holes. Its filled levels lie up to about 0.1 eV above the valence band.", "A learned potential (PET-OMat) gave DFT its first guess. It also pushed the atoms around this vacancy to look for other minima, and found two low ones. One of those led DFT to the form that counts. Such a search can miss a still lower one. Also relaxed: the same site from its first guess, 0.38 eV higher (its largest move is C's 0.57 Å); the same site from another pushed guess, 1.50 eV higher (its largest move is C's 2.56 Å, its shortest new contact is C–C at 1.33 Å and its highest filled level lies about 0.7 eV above the valence band).", "The remaining notes are on the crystal's structure and ground state.", "Without spin–orbit coupling, a narrow gap in r²SCAN of a compound of Sb, Te, Hg or Tl can be too wide as well as too narrow."]}, "run_times": {"this_property": ["The learned potential PET-OMat, relaxations of a supercell with a vacancy (63 atoms, 1 defect position): 53 s on 16 vCPUs (AMD EPYC).", "r²SCAN relaxation in a fixed cell, 2 runs (63 atoms, 9 k-points): 1.9 min (6 steps) and 2.1 min (7 steps) on 4 vCPUs (Intel Xeon).", "r²SCAN relaxation in a fixed cell, 3 runs (9 k-points): from 97 s (63 atoms, spin-polarised, 7 steps) to 2.3 min (63 atoms, spin-polarised, 6 steps) on 16 vCPUs (Intel Xeon), summing to 5.6 min.", "r²SCAN single point, 10 runs: from 3 s (8 atoms, 72 k-points) to 10 min (63 atoms, 16 k-points, spin-polarised) on 4 vCPUs (Intel Xeon), summing to 27 min.", "r²SCAN relaxation in a fixed cell (63 atoms, 9 k-points, 6 steps): 85 s on 4 vCPUs (Intel Xeon Platinum 8488C).", "r²SCAN relaxation in a fixed cell, 3 runs (63 atoms, 9 k-points): from 27 s (7 steps) to 38 s (spin-polarised, 5 steps) on 16 vCPUs (AMD EPYC), summing to 1.7 min.", "r²SCAN single point, 4 runs (63 atoms, 9 k-points, spin-polarised): 52 s to 1.9 min each on 4 vCPUs, summing to 4.9 min.", "Together these used 4.7 vCPU-hours.", "Its runs, timed or not, include those on the perfect crystal, but not any shared ones behind its element's energy."]}}